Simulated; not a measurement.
{"formula": "Ga2V3O8", "space_group": "Cmce", "property": "surface energy and work function", "of": {"face": "(0 1 0)", "termination": "O, with V at 1.30 Å beneath it as cut"}, "method": {"name": "r²SCAN on a slab", "program": "dft", "known_error": "In our r²SCAN tests on four faces of Fe and Ni, work functions were 0.25 to 1.0 eV too low, and Fe's mean surface energy matched measurement; other magnets' are untested."}, "notes": ["The slab was started in the crystal's magnetic order, and no other was tried at the face.", "The surface stress is rough: in our test on one face of a metal, it went from 0.8 to 1.9 N/m with the mesh and the thickness.", "The moments are sizes, for each element's outermost atoms, however deep those lie. Each is within a sphere whose radius is about 0.4 of its atom's shortest bond, so a change in that bond at the face changes the value by that alone.", "The cut parts a slightly buckled plane of atoms, and a face that ends in the whole plane can have very different values.", "The cut breaks 8.3 Ga–O (1.83 Å) bonds per nm², for the two new faces together.", "The slab's atoms weren't shaken in DFT, so any distortion that orders the orbitals at the face may have been missed. In our tests with a U on six faces whose ions have a choice of orbitals, shaking lowered two surface energies, by 12 and 23%.", "The slab is bare and stoichiometric. A learned potential (PET-OMat) chose its cut and starting positions, from which r²SCAN relaxed it, with its middle held. A reconstruction may have been missed, and no other thickness was tried.", "The remaining notes are on the crystal's structure and ground state.", "Without a U, r²SCAN can turn an insulating oxide or halide with moments into a metal.", "r²SCAN can give a metal moments that are too large, or that the real one lacks, and can choose the wrong order."], "caution": "Some of these results are doubtful; see the notes after them.", "values": {"surface_energy_J_per_m2": 1.25, "work_function_eV": null, "tensile_surface_stress_averaged_over_directions_N_per_m": -2.5, "outer_atoms_move_out_from_slab_middle_A": {"O": -0.06}, "moment_within_spheres_of_topmost_atoms_μB": {"V": 0.69}, "their_moment_within_spheres_in_the_crystal_μB": {"V": 1.23}}, "structure": {"cell": {"a": 5.832, "b": 11.561, "c": 8.217}, "sites": [["Ga", "8f", 0, 0.1254, 0.3836], ["V", "4a", 0, 0, 0], ["V", "8e", 0.25, 0.3676, 0.25], ["O", "8f", 0, 0.0046, 0.7561], ["O", "8f", 0, 0.2448, 0.7569], ["O", "16g", 0.2451, 0.1149, 0.9841]], "relaxed_in": "r²SCAN", "starting_structure": "a calculated one from the Alexandria database", "slab": {"atoms": 52, "thickness_A": 11.6, "surface_cell": {"a": 5.83, "b": 8.22, "gamma": 90.0}}}, "ground_state": {"method": "r²SCAN", "program": "dft", "energy_above_hull_meV_per_atom": 37, "magnetic_order": "antiferromagnetic"}, "notes_on_the_results": {"notes": ["The crystal has next to no gap, but the slab has one of 0.29 eV, and its Fermi level is taken at the middle of that. So its levels are unreliable, and aren't given as values.", "Relaxed in a learned potential, the crystal itself gains a little by distorting, which may have lowered this surface energy by up to 0.06 J/m².", "In r²SCAN+U (U = 1 eV on V) the crystal has a gap of 0.48 eV. Here it's relaxed and cut without the U, which our slabs keep only for closed shells, or for magnets with a clear gap. The slab's d or f electrons may still have settled in other orbitals than the crystal's, which isn't checked directly.", "The remaining notes are on the crystal's structure and ground state.", "In its magnetic order, a distortion strains the crystal by up to 0.3% and shifts atoms by up to 0.07 Å, which is averaged out in the structure that is given."]}, "run_times": {"this_property": ["The learned potential PET-OMat, first guess at the structure, which DFT may not use (26 atoms): 7 s on 4 vCPUs (AMD EPYC).", "The learned potential PET-OMat, screening and relaxations of candidate slabs, 4 runs: from 69 s (at most 96 atoms, 1 face) to 8.1 min (at most 161 atoms, 8 faces) on 16 vCPUs (AMD EPYC), summing to 15 min.", "r²SCAN relaxation in a fixed cell, 3 runs (spin-polarised, cell with vacuum): from 2.6 min (52 atoms, 35 k-points, 7 steps) to 19 min (78 atoms, 28 k-points, 18 steps) on 16 vCPUs (AMD EPYC), summing to 30 min.", "r²SCAN single point, 6 runs (spin-polarised): from 2.0 min (26 atoms, 720 k-points) to 12 min (78 atoms, 60 k-points, cell with vacuum) on 16 vCPUs (AMD EPYC), summing to 29 min.", "r²SCAN single point with band energies (52 atoms, 70 k-points, bands at 29 k-points, spin-polarised, cell with vacuum): 5.1 min on 16 vCPUs (AMD EPYC).", "Together these used 21 vCPU-hours.", "These runs were for 3 cuts of its faces together."]}}